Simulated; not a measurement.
{"formula": "RbNiRhF6", "space_group": "P312", "property": "band gap", "method": {"name": "HSE06, without phonons or spin–orbit coupling", "program": "dft", "known_error": "In our tests on 44 magnetic insulators of 3d metals, HSE06 missed the measured gap, mostly an edge of absorption, by 0.7 eV on average, and was usually too wide."}, "notes": ["The least direct gap is taken within one spin.", "HSE06's band edges were sought on its k-mesh, at points where the ground state's bands lie at or near their edges, and where its own levels pointed to a narrower gap. So a place that symmetry doesn't fix is usually taken from those bands, and is only rough.", "Excitations within a partly filled d shell can absorb light far below this gap.", "Coordinates of k are in the reciprocal axes of the conventional cell.", "The remaining notes are on the crystal's structure and ground state.", "r²SCAN+U can choose the wrong magnetic order, or give one to a crystal that really has none."], "caution": "The crystal's structure or ground state is in some doubt; see the notes after the results.", "values": {"band_gap_eV": 4.65, "gap_type": "between opposite spins", "valence_top_at": "M", "conduction_bottom_at": "L", "least_direct_gap_eV": 4.67, "least_direct_gap_at": "near k = (0.67, −0.33, 0.24)", "sizes_of_the_largest_moments_within_atomic_spheres_μB": {"Ni": 1.76}}, "structure": {"cell": {"a": 5.275, "c": 6.206}, "sites": [["Rb", "1a", 0, 0, 0], ["Ni", "1d", "1/3", "2/3", 0.5], ["Rh", "1f", "2/3", "1/3", 0.5], ["F", "6l", 0.3642, 0.0045, 0.6743]], "relaxed_in": "r²SCAN+U (U = 2.4 eV on Ni)", "starting_structure": "a calculated one from the Alexandria database"}, "ground_state": {"method": "r²SCAN+U", "program": "dft", "energy_above_hull_meV_per_atom": 5, "band_gap_eV": 2.76, "magnetic_order": "ferromagnetic", "kind_of_order_is_decided_in_this_method": false}, "notes_on_the_results": {"notes": ["The valence top is in the majority spin, and the conduction bottom in the other.", "The remaining notes are on the crystal's structure and ground state.", "The magnetic order is undecided, since the lowest states are too close to rank with confidence."]}, "run_times": {"this_property": ["HSE06 single point with band energies (9 atoms, 4×4×4 k-mesh, bands at 3 k-points, spin-polarised): 47 s on 16 vCPUs (Intel Xeon)."]}}